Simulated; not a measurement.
{"formula": "Rb2TbHoTe4", "space_group": "P2/m", "property": "relaxed structure and formation energy", "method": {"name": "r²SCAN+rVV10", "program": "our DFT code"}, "notes": ["A learned potential took the relaxation's first steps, and DFT finished it. No distortion of lower symmetry was looked for, except any that an order of spins or orbitals brings, so the crystal may be unstable against one.", "The values with spin–orbit coupling rest on a further run, with no atom moved. All the others leave it out. In our tests on six compounds, our DFT code and VASP differed by 0.01 eV per atom on average in the coupling's effect on the formation energy.", "The hull is built from a list of measured and predicted phases of these elements, in the same method. Most of those were relaxed by a learned potential and then loosely by DFT, which in a few left the potential's cell as it was.", "A label such as Rb1 counts that element's sites, in the structure's order.", "The formation energy is relative to bcc Rb, hcp Tb (taken without spin, though weak 5d moments would lower that metal by about 20 meV per atom in r²SCAN with 4f frozen), hcp Ho (taken without spin, though weak 5d moments would lower that metal by about 20 meV per atom in r²SCAN with 4f frozen) and trigonal Te.", "Our list of phases has no other structure of this formula, so none was compared.", "Tb and Ho are calculated as trivalent, with their 4f electrons held in the core, so those moments and levels are left out. Their PAW files are pslibrary's, regenerated with an added f projector that was set by agreement with VASP.", "Holding 4f in the core leaves false steps in formation energy from one lanthanide to the next. The energy above the hull mostly cancels these steps. A frozen 4f shell overstates the lanthanides' contraction. In our r²SCAN tests against measured cells, insulators' volumes were typically 2% too large with Pr or Nd and 1 to 2% too small with Dy to Tm, against 0.5% too large with Y, La or Lu.", "The gap in r²SCAN+rVV10 is typically 20 to 30% too narrow, by our tests.", "With spin–orbit coupling a gap in r²SCAN+rVV10 is usually too narrow, so it needn't be nearer the real one than the gap without.", "Its values with spin–orbit coupling are our DFT code's without it, plus the changes that VASP finds in r²SCAN, since our DFT code can't add it with our PAW files that hold 4f electrons in the core."], "values": {"formation_energy_eV_per_atom": -1.649, "energy_above_hull_meV_per_atom": 0, "band_gap_eV": 1.57, "gap_is_direct": true, "least_direct_gap_eV": 1.57, "density_g_per_cm3": 5.7, "volume_Å3_per_atom": 36.58, "magnetic_order_without_4f_moments": "none", "formation_energy_with_spin_orbit_eV_per_atom": -1.635, "band_gap_with_spin_orbit_eV": 1.26, "least_direct_gap_with_spin_orbit_eV": 1.26, "dimensions_of_bonding": 3, "is_polar": false, "nearest_neighbours_Å": {"Ho–Te": 3.08, "Tb–Te": 3.1, "Rb–Te": 3.6}, "neighbours": {"Rb1": "6 Te at 3.62 Å [RbTe₆ octahedron, angles 76 to 104°]", "Rb2": "6 Te at 3.60 Å [RbTe₆ octahedron, angles 76 to 104°]", "Tb": "6 Te at 3.10 Å [TbTe₆ octahedron, angles 87 to 93°]", "Ho": "6 Te (2 at 3.08 and 4 at 3.09 Å) [HoTe₆ octahedron]", "Te1": "1 Ho at 3.08 Å, 2 Tb at 3.10 Å and 3 Rb (2 at 3.60 and 1 at 3.62 Å)", "Te2": "2 Ho at 3.09 Å, 1 Tb at 3.10 Å and 3 Rb (1 at 3.60 and 2 at 3.62 Å)"}, "lowest_mixture_of_other_formulas": [{"formula": "RbHoTe2", "space_group": "R-3m", "share_of_atoms": 0.5, "formation_energy_eV_per_atom": -1.641, "structure_is_by_analogy": true}, {"formula": "RbTbTe2", "space_group": "R-3m", "share_of_atoms": 0.5, "formation_energy_eV_per_atom": -1.657, "structure_is_by_analogy": true}], "energy_above_that_mixture_meV_per_atom": 0}, "structure": {"cell": {"a": 7.753, "b": 4.476, "c": 8.821, "beta": 107.03}, "sites": [["Rb", "1a", 0, 0, 0], ["Rb", "1e", 0.5, 0.5, 0], ["Tb", "1f", 0, 0.5, 0.5], ["Ho", "1g", 0.5, 0, 0.5], ["Te", "2m", 0.2359, 0, 0.702], ["Te", "2n", 0.2682, 0.5, 0.2989]], "relaxed_in": "r²SCAN+rVV10", "before_relaxation": {"source": "a calculated one from the Alexandria database", "space_group": "P2/m", "cell": {"a": 7.838, "b": 4.527, "c": 8.943, "beta": 106.97}, "sites": [["Rb", "1a", 0, 0, 0], ["Rb", "1e", 0.5, 0.5, 0], ["Tb", "1f", 0, 0.5, 0.5], ["Ho", "1g", 0.5, 0, 0.5], ["Te", "2m", 0.2348, 0, 0.6996], ["Te", "2n", 0.2689, 0.5, 0.3012]]}}, "notes_on_the_results": {"notes": ["Through its 6 Te, Tb shares edges with 2 Tb and 4 Ho. Through its 6 Te, Ho shares edges with 4 Tb and 2 Ho. That count leaves out Rb.", "No moments survive from a start with parallel spins.", "The band gap is direct, at Γ. The conduction bands are as low at the zone-boundary point k = (0.5, 0.5, −0.5), to within 0.01 eV. Here k is in the reciprocal axes of the conventional cell.", "In VASP's r²SCAN, the gap with spin–orbit coupling is 1.31 eV, against 1.62 eV without it. Its band edges weren't searched for again with spin–orbit coupling, so its gap with that may be too wide."], "on_the_method": {"known_error": "On compounds with a large volume per atom in our tests, it missed measured formation enthalpies by 0.06 eV per atom and volumes by 1.7% on average. Its competing phases and elements may have used any of our builds. Put on one zero, their energies agreed within 0.13 meV per atom in nine of ten, but about one magnetic run in fifty ended in another state."}}, "run_times": {"relaxation_and_ground_state": ["The learned potential PET-OMat, first guess at the structure, which DFT may not use (8 atoms): 10 s on 4 vCPUs (AMD EPYC).", "Our DFT code, r²SCAN+rVV10 single point (8 atoms, 32 k-points, spin-polarised): 23 s on 4 vCPUs (Intel Xeon).", "Our DFT code, r²SCAN+rVV10 relaxation (8 atoms, 32 k-points, 6 steps): 24 s on 4 vCPUs (Intel Xeon).", "Our DFT code, r²SCAN+rVV10 relaxation (8 atoms, 140 k-points, 3 steps): 16 s on 16 vCPUs (Intel Xeon).", "Our DFT code, r²SCAN+rVV10 single point with band energies (8 atoms, 32 k-points, bands at 88 k-points): 10 s on 16 vCPUs (Intel Xeon).", "Our DFT code, r²SCAN+rVV10 single point with band energies (8 atoms, 32 k-points, bands at 19 k-points): 15 s on 4 vCPUs (Intel Xeon)."]}}